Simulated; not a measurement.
{"formula": "Na4Y3ScO8", "space_group": "R-3m", "property": "electric field gradients and quadrupole couplings", "method": {"name": "r²SCAN", "program": "dft", "known_error": "In our tests on 74 crystals, 83 quadrupole couplings of various elements lay typically 10% from the measured ones, and within 25% four times in five, though small ones can be far off."}, "notes": ["The gradients are for atoms at rest. Vzz is the tensor's principal value of largest size. A coupling is the size of eQVzz/h, for the isotope's tabulated quadrupole moment Q (Stone, IAEA, INDC(NDS)-0833, 2021). A site's number counts its element's sites in the structure's order.", "The remaining notes are on the crystal's structure and ground state.", "The gap in r²SCAN is typically 20 to 30% too narrow, by our tests."], "structure": {"cell": {"a": 6.687, "c": 16.42}, "sites": [["Na", "3a", 0, 0, 0], ["Na", "9e", 0.5, 0, 0], ["Y", "9d", 0.5, 0, 0.5], ["Sc", "3b", 0, 0, 0.5], ["O", "6c", 0, 0, 0.2381], ["O", "18h", 0.1602, 0.8398, 0.5698]], "relaxed_in": "r²SCAN", "starting_structure": "a calculated one from the Alexandria database"}, "values": {"sites": {"Na1": {"Vzz_1e21_V_per_m2": -0.057, "asymmetry": 0.0, "Vzz_axis": "along c", "isotope": "23Na", "quadrupole_coupling_size_MHz": 0.143, "highest_NQR_line_MHz": 0.071}, "Na2": {"Vzz_1e21_V_per_m2": -0.51, "asymmetry": 0.45, "Vzz_axis": "at 41° to its shortest bond (to O)", "isotope": "23Na", "quadrupole_coupling_size_MHz": 1.29, "highest_NQR_line_MHz": 0.665}, "Y": {"Vzz_1e21_V_per_m2": 8.21, "asymmetry": 0.23}, "Sc": {"Vzz_1e21_V_per_m2": 1.94, "asymmetry": 0.0, "isotope": "45Sc", "quadrupole_coupling_size_MHz": 10.3, "highest_NQR_line_MHz": 2.21}, "O1": {"Vzz_1e21_V_per_m2": 0.95, "asymmetry": 0.0, "isotope": "17O", "quadrupole_coupling_size_MHz": 0.589, "highest_NQR_line_MHz": 0.177}, "O2": {"Vzz_1e21_V_per_m2": 1.7, "asymmetry": 0.34, "isotope": "17O", "quadrupole_coupling_size_MHz": 1.05, "highest_NQR_line_MHz": 0.308}}}, "ground_state": {"method": "r²SCAN", "program": "dft", "energy_above_hull_meV_per_atom": 26, "magnetic_order": "none"}, "run_times": {"this_property": ["r²SCAN single point with electric field gradients (16 atoms, 6×6×6 k-mesh): 15 s on 4 vCPUs (Intel Xeon)."]}}